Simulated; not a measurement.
{"formula": "YTiAs", "space_group": "P4/nmm", "property": "optical response and colour of a metal", "method": {"name": "r²SCAN", "program": "dft", "known_error": "In our tests on 21 metals, its reflectance near 633 nm missed the measured one by 4 percentage points in the median, but by 19 to 28 in copper, TiN and AuAl₂, and in an earlier test by 38 in VN."}, "notes": ["The spectrum is that of independent particles, without local fields or spin–orbit coupling. The free electrons' damping isn't calculated, but taken as 0.1 eV. The transitions between bands are smeared by 0.1 eV, and their lifetimes, which would smooth peaks and dips, are left out.", "A reflectance is a flat surface's at normal incidence, and the colour is that of its mirror reflection in daylight. They and ε are means over polarisations. The film is free-standing and has that mean ε, and the sunlight is AM1.5G. The sphere is far smaller than the wavelength, and a value for a range is a mean over photon energy. The dip is the lowest clear local minimum from 390 to 750 nm, and its place is only rough.", "These are the figures of the magnetic order that is given, and can change much with that order. The plasma energy and colour can be far off if the moments are false.", "The lowest plasmon is taken as the first energy at which ε₁ rises through zero with an ε₂ under 2, or under 5 if that zero is sharp. The strongest peak of energy loss can lie far higher. Over 8 eV ε₁ often grazes zero, so the plasmon can be many eV wide, and another zero could have counted. Its energy hasn't been tested against measurement."], "caution": "The crystal's structure or ground state is in some doubt; see the notes after the results.", "structure": {"origin_choice": 2, "cell": {"a": 3.956, "c": 7.737}, "sites": [["Y", "2c", 0.25, 0.25, 0.3533], ["Ti", "2a", 0.75, 0.25, 0], ["As", "2c", 0.25, 0.25, 0.7607]], "relaxed_in": "r²SCAN", "starting_structure": "a calculated one from the Alexandria database"}, "values": {"unscreened_plasma_energy_of_free_electrons_eV": 3.31, "least_unscreened_plasma_energy_over_polarisations_eV": 2.07, "polarisation_of_plasmon_and_onset": "across c", "lowest_plasmon_eV": 16.95, "interband_onset_eV": null, "reflectance_percent": {"450 nm": 37, "550 nm": 43, "633 nm": 43, "650 nm": 43}, "permittivity_at_633_nm": {"ε1": 3.4, "ε2": 12}, "dip_in_reflectance": {"wavelength_nm": 430, "reflectance_percent": 36}, "interband_ε2": {"0.5 eV": 24, "0.75 eV": 24, "1 eV": 20, "1.25 eV": 22, "1.5 eV": 18, "2 eV": 12, "3 eV": 11, "5 eV": 8.1}, "colour_CIELAB": {"L*": 71, "a*": -2, "b*": 6, "C*": 6}, "sunlight_absorbed_by_an_opaque_piece_percent": 52, "daylight_through_a_10_nm_film_percent": 35, "width_of_hyperbolic_range_eV": 0.0, "absorption_of_a_small_sphere_in_water_um2_per_um3": {"400 to 700 nm": 16, "700 to 1350 nm": 7.0}, "mean_interband_ε2_from_800_to_2500_nm": 22}, "ground_state": {"method": "r²SCAN", "program": "dft", "energy_above_hull_meV_per_atom": 75, "magnetic_order": "ferromagnetic", "kind_of_order_is_decided_in_this_method": false}, "notes_on_the_results": {"notes": ["The free electrons' plasma energy is 3.31 eV (3.8 across c and 2.1 along c). The plasmon is given for light polarised across c, where the crystal conducts best. That polarisation's ε₁ first rises through zero at 0.93 eV, but with an ε₂ of 17 that is too damped to count as a plasmon. The lowest zero that is sharp, or has little loss, is the plasmon at 16.95 eV.", "Up to 8 eV, the mean ε₂ of the transitions between bands has a local peak of 30 at 0.6 eV. For light polarised across c, the ε₂ of the transitions between bands is already over 1 at 0.3 eV, the lowest energy that is looked at, so no onset is given. A clear window, in which it stays under 1 just above the plasmon, is looked for only where the plasmon lies under 5 eV.", "At 633 nm, by axis, ε is 6.2 + 11i across c and −2.3 + 15i along c. Depending on the polarisation, it reflects 38% across c and 52% along c, a contrast of 14 points.", "The absorption of a small sphere of it in water has no strong, clear peak between 0.5 and 5 eV, but rises to 47 μm² per μm³ by 5 eV. The sphere's plasmon needs ε₁ near −3.5 and a small ε₂.", "From 5.60 eV to 6.63 eV, ε₁ is negative for one polarisation and positive for another, and that is the widest of several such stretches. But to count as hyperbolic it has to be larger in size than ε₂ in both, and no such range is 0.05 eV wide. Within that stretch it comes nearest at 5.84 eV, where ε is −1.0 + 8.1i across c and 1.7 + 8.0i along c.", "The remaining notes are on the crystal's structure and ground state.", "The magnetic order is undecided, since the lowest states are too close to rank with confidence. DFT often gives a metal weak moments that the real one lacks, so this one's may not be real."]}, "run_times": {"this_property": ["r²SCAN single point with independent-particle optics (6 atoms, 1,024 k-points, 96 bands, k·p interpolation between the k-points, spin-polarised): 2.7 min on 4 vCPUs (AMD EPYC)."]}}